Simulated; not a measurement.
{"formula": "Sr2Pt2Sn", "space_group": "C2/c", "property": "Bader charges", "method": {"name": "r²SCAN, with Bader's analysis of the density", "program": "our DFT code", "known_error": "In our tests on over 100 crystals, our DFT code's and VASP's mean charges of an element differed by 0.01 e in the median, and by about 0.3 e at most, in perchlorates, where our DFT code's match a calculation with all the electrons."}, "notes": ["A Bader charge is not an oxidation state: in a salt it's usually smaller, and in an alloy it also counts how the atoms share the space.", "Our own script averages the atoms' charges, and gives any maximum of the density on a bond between two like atoms of a non-metal or metalloid to those atoms.", "Electrons between the atoms, as in an electride, count as an atom's unless the density has a maximum there.", "The values leave out spin–orbit coupling."], "values": {"mean_charges_e": {"Sr": 1.36, "Pt": -1.3, "Sn": -0.12}, "mean_basin_volumes_Å3": {"Sr": 19.2, "Pt": 29.2, "Sn": 28.5}}, "structure": {"cell": {"a": 10.184, "b": 5.981, "c": 8.441, "beta": 102.8}, "sites": [["Sr", "8f", 0.1491, 0.1386, 0.1481], ["Pt", "8f", 0.1344, 0.3652, 0.4985], ["Sn", "4e", 0, 0.6283, 0.25]], "relaxed_in": "r²SCAN", "starting_structure": "a calculated one, made by putting other elements into a structure from the Materials Project or the Crystallography Open Database and relaxing it with the learned potential PET-OMat"}, "ground_state": {"method": "r²SCAN", "program": "our DFT code", "energy_above_hull_meV_per_atom": 0, "magnetic_order": "none"}, "run_times": {"this_property": ["Our DFT code, r²SCAN single point with Bader charges (10 atoms, 405 k-points): 16 s on 16 vCPUs (AMD EPYC)."]}}